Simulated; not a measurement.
{"formula": "Zr5TaN6", "space_group": "C2/m", "property": "plasma frequency and Fermi velocity", "method": {"name": "r²SCAN", "program": "The DFT code and BoltzTraP2 26.3.1", "known_error": "In our tests on 28 metals, its plasma frequencies missed the measured ones by 13% in the median and were mostly too high, most of all in the magnets Fe and FeSn, at 1.7 and 2.6 times the measured."}, "notes": ["BoltzTraP2 interpolated the bands from 9462 irreducible k-points. The sums over the Fermi surface are at 300 K, without spin–orbit coupling. The plasma frequency is Drude's, unscreened. All electrons are taken to have one mean free path λ, which isn't calculated. Correlations that make electrons heavier are left out."], "values": {"plasma_frequency_eV": 8.01, "rms_fermi_velocity_1e5_m_per_s": 9.19, "resistivity_times_mean_free_path_1e-16_ohm_m2": 7.3, "lowest_plasma_frequency_eV": 7.91, "highest_plasma_frequency_eV": 8.14, "resistivity_times_mean_free_path_along_best_axis_1e-16_ohm_m2": 7.03, "resistivity_times_mean_free_path_along_worst_axis_1e-16_ohm_m2": 7.47}, "structure": {"cell": {"a": 5.569, "b": 9.656, "c": 5.575, "beta": 109.5}, "sites": [["Zr", "2a", 0, 0, 0], ["Zr", "4g", 0, 0.3333, 0], ["Zr", "4h", 0, 0.1659, 0.5], ["Ta", "2d", 0, 0.5, 0.5], ["N", "4i", 0.2548, 0, 0.7477], ["N", "8j", 0.2453, 0.3358, 0.7444]], "relaxed_in": "r²SCAN", "starting_structure": "a calculated one from the Alexandria database"}, "ground_state": {"method": "r²SCAN", "program": "dft", "energy_above_hull_meV_per_atom": 72, "magnetic_order": "none"}, "notes_on_the_results": {"notes": ["The plasma frequency is 8.14 eV at 4° from [101], 7.97 along b and 7.91 at 4° from [10−1], with a root mean square of 8.01. On their own k-mesh, these sums have 0.34 states per eV and atom at the Fermi level.", "The resistivity times λ is 7.03 × 10⁻¹⁶ Ω m² at 5° from [101], 7.42 along b and 7.47 at 5° from [10−1], with a harmonic mean of 7.30."]}, "run_times": {"this_property": ["r²SCAN single point with band energies, 16 runs (12 atoms, 288 k-points): from 10 s (bands at 159 k-points) to 41 s (bands at 1,577 k-points) on 16 vCPUs (AMD EPYC), summing to 6.3 min.", "BoltzTraP2, band interpolation and Boltzmann transport, 3 runs (12 atoms, 7 bands): from 16 s (159 irreducible k-points) to 19 s (1,233 irreducible k-points) on 4 vCPUs (Intel Xeon), summing to 52 s.", "BoltzTraP2, band interpolation and Boltzmann transport, 2 runs (12 atoms, 7 bands): 36 s (3,312 irreducible k-points) and 3.3 min (9,462 irreducible k-points) on 32 vCPUs (AMD EPYC).", "Together these used 3.8 vCPU-hours."]}}